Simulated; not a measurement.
{"material": "A free film of monoclinic (P2₁/c) ZrO2 with (010) faces, 6 layers of cations thick, at its crystal's own lattice, with 4 × (H2O taken up) on each face of the cell", "series": ["A free film of ZrO2 with faces that come from the fluorite cube's {100}, 6 layers of cations thick, at its crystal's own lattice, with 4 × (H2O taken up) on each face of the cell. What changes is the phase and its face.", "A free film of monoclinic (P2₁/c) ZrO2 with (010) faces, 6 layers of cations thick, at its crystal's own lattice, with both faces ended alike. What changes is the ending.", "A free film of a compound in the phase monoclinic (P2₁/c) with (010) faces, 6 layers of cations thick, at its crystal's own lattice, with 4 × (H2O taken up) on each face of the cell. What changes is the compound.", "A free film of monoclinic (P2₁/c) ZrO2 with (010) faces, 6 layers of cations thick, at its crystal's own lattice, with n × (H2O taken up) on each face of the cell. What changes is the number n."], "method": "Plane-wave PAW DFT in VASP 6.6.1, with static nuclei and a 600 eV cutoff, on a neutral periodic film of Zr12O32H16 with 14 Å of vacuum and a dipole correction. It was cut from the crystal's r²SCAN+rVV10 structure (indexed on a cell of 5.130, 5.234 and 5.291 Å at 90.0°, 99.1° and 90.0°), with a face of 5.130 × 5.291 Å at 80.9°. Energies are on a 2×2 k-mesh that is shifted off Γ. Levels are on a 2×2 one with Γ, which can miss a band's edge, and so are HSE06's energies, as differences from r²SCAN+rVV10's. One-shot HSE06 is HSE06's energy and levels on r²SCAN+rVV10's orbitals, without self-consistency. There is no vibrational energy, substrate or electrode. The learned potential PET-MAD, with an electrostatic term of ours, relaxed 780 arrangements of a face on 1 cut of the crystal, with the inside held, and then 48 whole films. It also relaxed 2 starts made from the forms that like films take at another thickness or strain, in a smaller cell or in a like compound. With steps from PET-MAD, r²SCAN+rVV10 relaxed 6 structures, and this is the lowest that keeps the phase. The others ended +0.05, +0.07, +0.11, +0.12 and +0.14 eV from it. No larger cell was searched, and no other phase unless this film or a like one fell into it. Every atom was free, with no symmetry. The other functionals' values are single points on that structure and on its crystal's. By our own marks, a film keeps its phase if at most a twentieth of its middle layers' bonds break, as few are new, and as vectors they lie within 0.42 Å of the crystal's on average. A bond that moves by over 1.2 Å counts as broken.", "known_errors": ["r²SCAN+rVV10's adsorption energies of water, with no vibrations, against 10 heats measured on oxides' powders: 39% off on average (our mark is 25%), and 10 are too large in size; the changes between them are 59% off (mark 50%), and 26 of 33 go the right way. This missed our marks.", "r²SCAN+rVV10's adsorption energies of water and ammonia, with no vibrations, against 6 from thermal desorption off single faces of TiO2 and MgO: 24% off on average (our mark is 25%), and 5 are too large in size; the changes between them are 40% off (mark 50%), and 6 of 6 go the right way. This met our marks.", "r²SCAN+rVV10's surface energies with water, against 7 measured on powders: 62% off on average (our mark is 25%), and 0 are too large in size; the changes between them are 92% off (mark 50%), and 13 of 17 go the right way. This missed our marks.", "The crystals' ionisation energies in HSE06, one-shot or self-consistent, against 9 from photoemission on oxides and GaN: 7% off on average (our mark is 10%), and 3 are too large in size; the changes between them are 71% off (mark 50%), and 24 of 27 go the right way. This missed our marks.", "A search with twice the effort, from another seed, found a lower form, by over 0.02 J/m², in 3 of 34 films with an ending or moved ions that keep their phase. The largest gain was 0.09 J/m², or 8% of their mean surface energy.", "The records give the forms so found, but a film with no such start may have missed as much.", "With hydrogen on the faces, the levels depend on which of several nearly tied arrangements is lowest. In 33 of our first 94 watered films with several forms, those within 0.1 eV of each other differed by over 0.5 eV in the vacuum's step, and by up to 1.9 eV, or 30% of an ionisation energy.", "In PBEsol, Quantum ESPRESSO's energies for each area differ from VASP's by 1.1% on average, in 82 of our bare films.", "On average over the 319 of our bare ZrO2 films that had both, one-shot HSE06 differs from self-consistent HSE06 by 0.2% in the energy for each area, +0.05 eV (+0.6%) in the ionisation energy and +0.12 eV (+2.4%) in the gap."], "doubts": ["Some of these results are doubtful; see the notes after them."], "thickness_at_the_crystal's_density_nm": 1.57, "r²SCAN+rVV10_phase": "Of the 42 bonds that its middle has as cut, it has broken 0, and it has made 0 new. As vectors they lie 0.01 Å from the crystal's. The coordination there is 6.7. So it keeps its phase.", "energies": {"about": "The film's energy over that of its crystal and the gases, for the area of its two faces, so it's their mean. The cell takes up 8 H2O, as free molecules at 0 K.", "surface_energy_J_per_m2": {"r²SCAN+rVV10": -1.081, "r²SCAN": -0.981, "PBEsol": -1.097, "LDA": -1.787, "one-shot HSE06": -0.709, "HSE06": -0.722}, "the_compound's_usual_phase": "monoclinic (P2₁/c)", "the_film's_energy_over_that_phase's_crystal_and_the_gases_meV_per_cation": {"r²SCAN+rVV10": -301.3, "r²SCAN": -273.6, "PBEsol": -305.7, "LDA": -498.1, "one-shot HSE06": -197.5, "HSE06": -201.3}, "coverage": "14.93 × (H2O taken up) per nm²", "energy_of_the_change_from_the_bare_film_eV": {"for": "each (H2O taken up)", "r²SCAN+rVV10": -1.122, "r²SCAN": -0.991, "PBEsol": -1.015, "LDA": -1.408, "one-shot HSE06": -0.838, "HSE06": -0.844, "methods_agree_on_the_sign": "yes"}}, "r²SCAN+rVV10_stress": {"about": "The film's stress beyond its crystal's, as the mean of its two faces. It's positive where a face would shrink, and x is along the cell's first axis.", "surface_stress_N_per_m": {"xx": -0.38, "yy": -1.17, "xy": -0.22}}, "levels_eV": {"the_top's_vacuum_over_the_bottom's": {"r²SCAN+rVV10": -0.02, "r²SCAN": -0.02, "PBEsol": -0.02, "LDA": -0.02, "HSE06": -0.02}, "about_the_edges": "Against the vacuum beside each face. The film's own edges are its last filled and first empty levels, wherever in the film they lie. The crystal's edges are those of the bulk, placed by the mean potential at the middle layers' cations, so they leave out surface states and confinement.", "the_film's_own_edges": {"r²SCAN+rVV10": {"top": {"ionisation_energy": 6.92, "electron_affinity": 2.64}, "bottom": {"ionisation_energy": 6.94, "electron_affinity": 2.65}, "gap": 4.29}, "one-shot HSE06": {"top": {"ionisation_energy": 7.66, "electron_affinity": 2.2}, "bottom": {"ionisation_energy": 7.68, "electron_affinity": 2.22}, "gap": 5.46}, "HSE06": {"top": {"ionisation_energy": 7.7, "electron_affinity": 2.32}, "bottom": {"ionisation_energy": 7.72, "electron_affinity": 2.34}, "gap": 5.37}}, "the_crystal's_edges": {"r²SCAN+rVV10": {"top": {"ionisation_energy": 6.86, "electron_affinity": 2.71}, "bottom": {"ionisation_energy": 6.87, "electron_affinity": 2.73}, "gap": 4.14}, "one-shot HSE06": {"top": {"ionisation_energy": 7.58, "electron_affinity": 2.27}, "bottom": {"ionisation_energy": 7.6, "electron_affinity": 2.29}, "gap": 5.31}, "HSE06": {"top": {"ionisation_energy": 7.62, "electron_affinity": 2.4}, "bottom": {"ionisation_energy": 7.64, "electron_affinity": 2.42}, "gap": 5.22}}, "change_in_the_crystal's_ionisation_energy_from_the_bare_film_as_the_faces'_mean": {"r²SCAN+rVV10": -1.22, "one-shot HSE06": -1.22, "HSE06": -1.2, "methods_agree_on_the_sign": "yes"}}, "r²SCAN+rVV10_structure": {"about": "Coordinations are Hoppe's effective ones, with their weighted bond lengths. An anion's charge is Bader's, with its hydrogens'. A face's anions are those down to 1.2 Å under its outer layer of cations.", "space_group_within_0.05_A": "Pc", "its_cut_leaves_two_like_faces": true, "the_crystal": {"coordination": 6.7, "bond_A": 2.143, "bader_charge_e": 2.67, "anions": ["4 O on 3 cations at 2.10 Å, -1.31 e", "4 O on 4 cations at 2.21 Å, -1.36 e"]}, "layers_of_cations_from_the_top": {"coordination": [6.8, 6.7, 6.7, 6.7, 6.7, 6.8], "bond_A": [2.146, 2.144, 2.143, 2.143, 2.144, 2.146], "bader_charge_e": [2.7, 2.67, 2.67, 2.67, 2.67, 2.7]}, "spacings_between_them_A": [2.626, 2.619, 2.617, 2.619, 2.626], "their_changes_from_the_crystal's_percent": [0.4, 0.1, 0.0, 0.1, 0.4], "each_face's_anions_and_any_foreign_ones_inside": {"top": ["1 O on 3 cations at 2.11 Å, -1.32 e", "1 OH on 1 cation at 2.10 Å, -0.68 e", "3 OH on 2 cations at 2.16 Å, -0.68 e", "2 OH2 on 0 cations, -0.00 e"], "bottom": ["1 O on 3 cations at 2.11 Å, -1.32 e", "1 OH on 1 cation at 2.10 Å, -0.68 e", "3 OH on 2 cations at 2.16 Å, -0.68 e", "2 OH2 on 0 cations, -0.00 e"]}, "cell_A": [[5.13, 0.0, 0.0], [0.84, 5.224, 0.0], [0.0, 0.0, 34.9]], "fractional_positions": {"H": "0.2105 0.1751 0.7998; 0.7004 0.2359 0.7992; 0.0640 0.9704 0.7794; 0.5389 0.1289 0.7678; 0.1029 0.5651 0.7579; 0.5465 0.4454 0.7481; 0.0680 0.2017 0.7377; 0.7338 0.8413 0.7323; 0.7333 0.3418 0.2678; 0.0673 0.7021 0.2623; 0.5459 0.9459 0.2519; 0.1024 0.0655 0.2422; 0.5380 0.6294 0.2322; 0.0632 0.4707 0.2206; 0.6993 0.7362 0.2008; 0.2096 0.6753 0.2002", "O": "0.0396 0.1466 0.7898; 0.5208 0.2556 0.7889; 0.0691 0.7294 0.7454; 0.5817 0.9702 0.7247; 0.5505 0.4844 0.7207; 0.0790 0.1796 0.7099; 0.9321 0.8385 0.6642; 0.4469 0.5259 0.6511; 0.4449 0.0223 0.6490; 0.9250 0.3383 0.6356; 0.0737 0.6675 0.5887; 0.5531 0.9852 0.5765; 0.5525 0.4854 0.5737; 0.0753 0.1681 0.5610; 0.9269 0.8411 0.5139; 0.4489 0.5245 0.5012; 0.4489 0.0246 0.4988; 0.9269 0.3411 0.4861; 0.0752 0.6683 0.4391; 0.5523 0.9856 0.4263; 0.5529 0.4855 0.4235; 0.0734 0.1678 0.4113; 0.9247 0.8388 0.3644; 0.4445 0.5228 0.3511; 0.4465 0.0264 0.3489; 0.9317 0.3391 0.3358; 0.0784 0.6801 0.2901; 0.5500 0.9849 0.2794; 0.5813 0.4706 0.2753; 0.0686 0.2299 0.2546; 0.5198 0.7560 0.2111; 0.0386 0.6467 0.2102", "Zr": "0.2801 0.7911 0.6957; 0.7130 0.2142 0.6800; 0.7254 0.7143 0.6190; 0.2759 0.2952 0.6061; 0.2779 0.7949 0.5437; 0.7242 0.2148 0.5313; 0.7240 0.7149 0.4687; 0.2778 0.2950 0.4563; 0.2756 0.7956 0.3939; 0.7251 0.2146 0.3810; 0.7125 0.7147 0.3201; 0.2796 0.2916 0.3044"}}, "notes_on_the_results": {"doubts": ["Some of its molecules are on no cation, and can turn at little cost, so its levels and the vacuum's step are those of just one of many nearly tied arrangements."]}, "run_times": ["a crystal's r²SCAN+rVV10 relaxation in VASP, with steps from PET-MAD (12 atoms): 274 s on 16 vCPUs (AMD EPYC).", "a search of the faces with the learned potential PET-MAD, 5 runs (36 to 60 atoms): 97 to 726 s each on 16 vCPUs (AMD EPYC, Intel Xeon).", "a film's r²SCAN+rVV10 relaxation in VASP, with steps from PET-MAD, 7 runs (36 to 60 atoms): 477 to 1,186 s each on 16 vCPUs (AMD EPYC, Intel Xeon).", "relaxations with the learned potential PET-MAD, 4 runs (36 to 60 atoms): 30 to 40 s each on 8 vCPUs (AMD EPYC, Intel Xeon).", "a film's single points in VASP, in r²SCAN+rVV10, r²SCAN, PBEsol and the LDA, with Bader's charges by critic2, 2 runs (36 to 60 atoms): 552 to 1,180 s each on 16 vCPUs (AMD EPYC, Intel Xeon).", "a film's one-shot HSE06 single point in VASP, after one in r²SCAN+rVV10, 2 runs (36 to 60 atoms): 327 to 687 s each on 16 vCPUs (AMD EPYC).", "a film's HSE06 single point in VASP, after one in r²SCAN+rVV10, 2 runs (36 to 60 atoms): 2,090 to 2,985 s each on 32 vCPUs (AMD EPYC).", "a crystal's single points in VASP, in r²SCAN+rVV10, r²SCAN, PBEsol and the LDA, with Bader's charges by critic2 (12 atoms): 173 s on 8 vCPUs (AMD EPYC).", "a crystal's one-shot HSE06 single point in VASP, after one in r²SCAN+rVV10, 2 runs (12 atoms): 112 to 197 s each on 8 vCPUs (AMD EPYC).", "a crystal's HSE06 single point in VASP, after one in r²SCAN+rVV10 (12 atoms): 1,066 s on 16 vCPUs (AMD EPYC).", "a crystal's single points in VASP, in r²SCAN+rVV10, r²SCAN, PBEsol and the LDA, with Bader's charges by critic2 (12 atoms): 179 s on 16 vCPUs (AMD EPYC).", "a crystal's HSE06 single point in VASP, after one in r²SCAN+rVV10 (12 atoms): 1,148 s on 32 vCPUs (AMD EPYC).", "a molecule's r²SCAN+rVV10 relaxation in VASP, and its single points in the other functionals (3 atoms): 457 s on 16 vCPUs (AMD EPYC)."]}